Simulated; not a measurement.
{"material": "amorphous Sc₀.₆Hf₀.₄O₁.₇ on 4H-SiC", "family": "amorphous insulators on GaN and silicon carbide", "design": {"channel": "4H-SiC", "host": "Sc", "guest": "Hf", "share": 0.4, "nitrogen": 0}, "what": "band alignment of amorphous Sc₀.₆Hf₀.₄O₁.₇ on 4H-SiC(0001)", "method": "The line-up is the mean of 10 stacks in r²SCAN, and the insulator's edges are the median of 6 vibrating cells in dielectric-dependent PBE0. All were quenched with the learned potential PET-MAD. The channel's edges are HSE06's, with spin–orbit coupling. The code is our DFT code, but for the channel's lattice and spin–orbit shift and the permittivity, which are VASP's. The interfaces are abrupt, with no interlayer. A stack has a gap if r²SCAN gives it over 0.3 eV at its one k-point. The others are averaged in, and the barriers are unsound if they are the majority. The optical permittivity is from r²SCAN in VASP.", "check_against_measurements": {"summary": "Barriers for holes were compared with 18 photoemission values from three groups, mostly of simple oxides on GaN. A change of insulator within one group's values was 0.63 eV off, against 1.03 eV for predicting no change, but among the metal oxides alone it was hardly better than predicting no change. Barriers for electrons failed the same check (1.6 eV off, no better than no change), and oxynitrides, the interface's own dipole and the other properties are unchecked.", "properties": {"barrier for holes": {"bar": "missed, with an error in a change of 0.63 eV, where 0.5 was allowed and predicting no change gives 1.03", "least_change_taken_as_resolved": "0.65 eV"}}, "failed": {"barrier for electrons": "an error in a change of 1.63 eV, against a bar of 0.50 and 1.60 for predicting no change"}}, "known_limit": "Against 12 measured cases on GaN and SiC, ten of this method's conduction edges were within about 0.8 eV, as often high as low. MgO's was about 3 eV too low, and that of an oxide of Al and Ti 1.5 eV too high. So a change in the barrier for electrons between insulators was no better than predicting none.", "caveats": ["By our own rule, a cell is partly crystallised if its cations' strongest Bragg peak is over half a perfect crystal's. Glassy ones have 0.15 to 0.4 of it, and some lie between.", "The hybrid's gaps of these glasses can miss those of real films by about 2 eV either way. Silica's is 9.9 eV against a measured 8.9 (Afanas'ev and Stesmans, 2000), and MgO's barriers on GaN are 2.3 eV for holes and 0.1 for electrons, against a measured 1.2 and 2.8 (Supardan and colleagues, 2019)."], "percent_of_stacks_with_a_gap": 100.0, "channel_gap_ev": 3.137, "values": {"electron_barrier_ev": 0.77, "hole_barrier_ev": 2.196, "insulator_gap_ev": 6.102, "density_g_cm3": 5.954, "optical_permittivity": 4.083}, "standard_errors_of_sampling": {"electron_barrier_ev": 0.092, "hole_barrier_ev": 0.091, "insulator_gap_ev": 0.051, "density_g_cm3": 0.094, "optical_permittivity": 0.063}, "partly_crystallised_but_counted_with_the_rest": {"stacks": "2 of 10", "cells_of_the_glass": "0 of 6"}, "definitions": "The barrier for holes is the channel's valence edge less the insulator's, and that for electrons is the insulator's conduction edge less the channel's. By our own rule, the glass's valence edge passes over one filled level for every 20 anions, which in oxides usually puts it 0.2 to 0.7 eV under the highest, and with nitrogen can put it further. Its conduction edge passes over up to as many empty levels that are spread over fewer than ten atoms.", "run_times": ["r²SCAN and HSE06 on the channel's crystal in our DFT code (8 atoms): 8 s on 16 vCPUs (Intel Xeon).", "melt, quench and vibrations of the glass with PET-MAD, 6 runs (108 atoms): 1,511 to 1,806 s each on 4 vCPUs (AMD EPYC).", "r²SCAN relaxation of the glass in our DFT code, 6 runs (108 atoms): 99 to 429 s each on 16 vCPUs (AMD EPYC).", "levels of the glass in our DFT code, once with HSE06 and twice with dielectric-dependent PBE0, 6 runs (108 atoms): 391 to 631 s each on 16 vCPUs (AMD EPYC).", "melt and quench of the insulator on the channel with PET-MAD, 10 runs (280 atoms): 1,026 to 1,794 s each on 16 vCPUs (AMD EPYC, Intel Xeon).", "r²SCAN relaxation of the stack in our DFT code, 10 runs (376 atoms): 230 to 771 s each on 16 vCPUs (AMD EPYC, Intel Xeon)."]}